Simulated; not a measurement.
{"material": "Pnma ZrPtGe(001) on Pnnm Pd₂B(110)", "family": "joints between two conductors", "design": {"substrate": "Pd2B", "film": "ZrPtGe", "fit": 1}, "method": "One abrupt interface between two stoichiometric slabs in vacuum, at 0 K, with the film strained to the substrate. Indices are on the axes of each space group's standard setting. Each crystal was relaxed beforehand in r²SCAN+rVV10 in VASP. The learned potential PET-MAD ranked its faces and endings, and with D3 chose the arrangement, and but for magnetic metals and some other magnets set the film's thinning and inner displacements and each slab's far face, which DFT holds as they are. r²SCAN+rVV10 in our DFT code (PAW, 480 eV, dipole correction) relaxed up to 6 Å on each side of the interface, and the same atoms of each slab alone, for up to three pairs of endings. The values are those of the pair with the highest work of separation less the cost of its two cuts, which is the potential's less what the bare slabs gain in DFT.", "check_against_measurements": {"summary": "The works were compared with published values for 30 pairs. The 6 pairs of solid elements, whose values rest on estimated surface energies, were 0.27 J/m² off (root mean square), but the 24 of a metal on a carbide, nitride or boride, mostly measured as liquid drops and then raised by 28% (the median by which the solid metals' calculated surface energies exceed their liquids' measured surface tensions), were 1.3 J/m² too high on average, and their differences hardly beat predicting none (1.15 against 1.26 J/m²). The work functions of 41 faces, nearly all of elements, were 0.31 eV off, and 0.11 eV too low on average. Works between other compounds, and the distance, are unchecked. About a fifth of the library was added after this comparison: most of its magnets, ordered alloys and semimetals, every crystal of over 24 atoms, and those with Pr, Nd or a noble gas.", "properties": {"work of separation": {"bar": "missed, with an error in a change of 1.18 J/m², against a bar of 0.45 and 1.44 for predicting no change", "least_change_taken_as_resolved": "1.45 J/m²"}, "contact potential": {"bar": "missed, with an error in a change of 0.41 eV, against a bar of 0.30 and 0.82 for predicting no change", "least_change_taken_as_resolved": "0.45 eV"}}}, "warnings": ["Nothing tests how far the two crystals would react in time, or whether this interface could be grown. Other faces, endings or oxygen contents can give very different values."], "substrate": {"formula": "Pd2B", "space_group": "Pnnm", "lattice_lengths_A": [4.702, 5.133, 3.137], "face": "(110)", "cells_in_the_ending": 1, "outer_planes_before_relaxing": "Pd, Pd at 1.1 Å, B₂ at 1.4 Å, Pd at 1.7 Å", "on_the_relaxed_bare_face": "each element's outermost atom lies at a depth of 0.0 Å for Pd and 1.2 Å for B", "bare_work_function_eV": 4.41}, "film": {"formula": "ZrPtGe", "space_group": "Pnma", "lattice_lengths_A": [6.677, 3.977, 7.685], "face": "(001)", "cells_in_the_ending": 1, "outer_planes_before_relaxing": "Pt, Pt at 1.0 Å, Ge at 1.4 Å, Zr at 1.9 Å", "on_the_relaxed_bare_face": "each element's outermost atom lies at a depth of 0.0 Å for Pt, 0.6 Å for Ge and 1.4 Å for Zr", "note": "The lattice lengths are the unstrained crystal's, and the bare levels the strained film's.", "bare_work_function_eV": 4.71}, "fit": "4 cells of ZrPtGe(001) on 5 of Pd₂B(110), with [100] along [1-10], in 109.2 Å² and 192 atoms; the film is strained by +4.2% and −1.4% in the plane and −0.8% along its normal", "values": {"work_of_separation_J_per_m2": 3.04, "shortest_distance_across_A": 2.12, "contact_potential_eV": 0.3}, "standard_errors": {}, "definitions": {"work_of_separation_J_per_m2": "The energy to part the interface into two relaxed slabs, with the film still strained.", "shortest_distance_across_A": "The shortest distance between an atom of the substrate and one of the film.", "contact_potential_eV": "The film's work function less the substrate's, on the bare faces that join."}, "search": ["the learned potential PET-MAD, with D3's dispersion, relaxed 48 placings of 3 pairs of endings, and has a work of separation of 3.28 J/m² for this one", "Pd₂B ends, before relaxing and in one cell of its face, in Pd, Pd at 1.1 Å, B₂ at 1.4 Å, Pd at 1.7 Å", "ZrPtGe ends, before relaxing and in one cell of its face, in Pt, Pt at 1.0 Å, Ge at 1.4 Å, Zr at 1.9 Å"], "other_endings": ["in the same DFT with ZrPtGe ending in Pt, Ge at 0.4 Å, Zr at 0.9 Å, Zr at 1.9 Å, which ranks 0.19 J/m² behind: contact potential +0.06 eV and work of separation 2.85 J/m², with a bare work function of 4.47 eV for ZrPtGe and Pt–B nearest across (its joined cell's furthest atom, of Pt, moved 0.66 Å; less sure, for the start of a reaction or of mixing)", "in the same DFT with ZrPtGe ending in Ge, Zr at 0.5 Å, Zr at 1.5 Å, Ge at 2.0 Å, which ranks 0.31 J/m² behind: contact potential −0.38 eV and work of separation 2.73 J/m², with a bare work function of 4.04 eV for ZrPtGe and Ge–B nearest across (its joined cell's furthest atom, of B, moved 0.53 Å)"], "bonding": "shortest distance across 2.12 Å (Pt–B, the film's atom first); contacts within 1.17 times their covalent radii and 0.7 Å of both atoms' shortest: Pt–B 3.7 per nm² at 2.12–2.16 Å, Ge–Pd 4.6 per nm² at 2.54–2.94 Å, Zr–Pd 5.5 per nm² at 2.64–3.09 Å, Pt–Pd 11.9 per nm² at 2.69–3.19 Å", "structure": {"cell_A": [[0.0, 6.961, 0.0], [-15.684, 0.0, 0.0], [0.0, 0.0, 38.4]], "symbols": "Pd Pd B B Pd Pd Pd Pd B B Pd Pd Pd Pd B B Pd Pd Pd Pd B B Pd Pd Pd Pd B B Pd Pd Pd Pd B B Pd Pd Pd Pd B B Pd Pd Pd Pd B B Pd Pd Pd Pd B B Pd Pd Pd Pd B B Pd Pd Pd Pd B B Pd Pd Pd Pd B B Pd Pd Pd Pd B B Pd Pd Pd Pd B B Pd Pd Pd Pd B B Pd Pd Pd Pd B B Pd Pd Pd Pd B B Pd Pd Pd Pd B B Pd Pd Pd Pd B B Pd Pd Pd Pd B B Pd Pd Ge Zr Zr Ge Pt Pt Ge Zr Zr Ge Pt Pt Ge Zr Zr Ge Pt Pt Ge Zr Zr Ge Pt Pt Ge Zr Zr Ge Pt Pt Ge Zr Zr Ge Pt Pt Ge Zr Zr Ge Pt Pt Ge Zr Zr Ge Pt Pt Ge Zr Zr Ge Pt Pt Ge Zr Zr Ge Pt Pt Ge Zr Zr Ge Pt Pt Ge Zr Zr Ge Pt Pt", "substrate_atoms": 120, "positions_from_the_learned_potential_A": [[-12.55, 6.24, 6.95], [-10.98, 3.93, 7.94], [-12.55, 2.57, 8.18], [-10.98, 6.07, 8.24], [-10.98, 1.24, 8.52], [-12.55, 5.86, 9.67], [-12.55, 3.07, 10.3], [-10.98, 0.76, 11.37], [-12.55, 6.35, 11.7], [-10.98, 2.87, 11.69], [-10.98, 4.98, 12.0], [-12.55, 2.68, 13.08], [-12.55, 6.85, 13.76], [-10.97, 4.55, 14.81], [-12.53, 3.18, 15.13], [-10.98, 6.64, 15.18], [-10.97, 1.8, 15.41], [-12.54, 6.45, 16.58], [-12.51, 3.68, 17.19], [-10.91, 1.27, 18.11], [-12.48, 0.01, 18.89], [-11.02, 3.34, 18.63], [-10.95, 5.46, 19.05], [-12.71, 3.2, 19.95], [-9.41, 6.24, 6.95], [-7.84, 3.93, 7.94], [-9.41, 2.57, 8.18], [-7.84, 6.07, 8.24], [-7.84, 1.24, 8.52], [-9.41, 5.86, 9.67], [-9.41, 3.07, 10.3], [-7.84, 0.76, 11.37], [-9.41, 6.35, 11.7], [-7.84, 2.87, 11.69], [-7.84, 4.98, 12.0], [-9.41, 2.68, 13.08], [-9.41, 6.85, 13.76], [-7.84, 4.55, 14.81], [-9.41, 3.2, 15.18], [-7.83, 6.64, 15.19], [-7.85, 1.8, 15.4], [-9.41, 6.35, 16.54], [-9.4, 3.65, 17.27], [-7.9, 1.27, 18.09], [-9.39, 6.86, 18.69], [-7.81, 3.32, 18.7], [-7.87, 5.44, 19.11], [-9.45, 2.97, 19.98], [-6.27, 6.24, 6.95], [-4.71, 3.93, 7.94], [-6.28, 2.57, 8.18], [-4.71, 6.07, 8.24], [-4.71, 1.24, 8.52], [-6.27, 5.86, 9.67], [-6.28, 3.07, 10.3], [-4.7, 0.76, 11.37], [-6.27, 6.35, 11.7], [-4.71, 2.87, 11.69], [-4.71, 4.98, 12.0], [-6.27, 2.68, 13.08], [-6.27, 6.85, 13.76], [-4.74, 4.56, 14.8], [-6.29, 3.18, 15.15], [-4.73, 6.65, 15.18], [-4.72, 1.82, 15.46], [-6.28, 6.43, 16.58], [-6.33, 3.67, 17.22], [-4.8, 1.32, 18.23], [-6.35, 0.01, 18.99], [-4.67, 3.46, 18.46], [-4.74, 5.56, 18.94], [-6.07, 3.18, 20.0], [-3.14, 6.24, 6.95], [-1.57, 3.93, 7.94], [-3.14, 2.57, 8.18], [-1.57, 6.07, 8.24], [-1.57, 1.24, 8.52], [-3.14, 5.86, 9.67], [-3.14, 3.07, 10.3], [-1.57, 0.76, 11.37], [-3.14, 6.35, 11.7], [-1.57, 2.87, 11.69], [-1.57, 4.98, 12.0], [-3.14, 2.68, 13.08], [-3.14, 6.85, 13.76], [-1.57, 4.56, 14.77], [-3.15, 3.19, 15.09], [-1.57, 6.67, 15.15], [-1.57, 1.83, 15.44], [-3.14, 6.49, 16.54], [-3.15, 3.75, 17.09], [-1.57, 1.35, 18.2], [-3.18, 6.96, 18.63], [-1.57, 3.52, 18.39], [-1.58, 5.61, 18.92], [-3.06, 3.25, 19.8], [-0.0, 6.24, 6.95], [-14.12, 3.93, 7.94], [-0.0, 2.57, 8.18], [-14.12, 6.07, 8.24], [-14.12, 1.24, 8.52], [-15.68, 5.86, 9.67], [-0.0, 3.07, 10.3], [-14.11, 0.76, 11.37], [-0.0, 6.35, 11.7], [-14.12, 2.87, 11.69], [-14.12, 4.98, 12.0], [0.0, 2.68, 13.08], [0.0, 6.85, 13.76], [-14.09, 4.56, 14.8], [-15.68, 3.19, 15.08], [-14.09, 6.66, 15.18], [-14.1, 1.82, 15.45], [-15.68, 6.49, 16.53], [-15.68, 3.76, 17.08], [-14.05, 1.33, 18.23], [-15.66, 6.95, 18.62], [-14.15, 3.47, 18.45], [-14.1, 5.57, 18.94], [-0.05, 3.27, 19.78], [-1.64, 5.03, 31.45], [-3.61, 6.83, 30.81], [-3.6, 3.64, 30.02], [-1.64, 1.63, 29.79], [-1.64, 5.85, 28.95], [-3.6, 0.91, 28.16], [-3.6, 5.08, 27.64], [-1.64, 3.09, 27.27], [-1.64, 6.64, 26.17], [-3.6, 1.62, 25.7], [-3.63, 4.24, 25.29], [-1.64, 2.25, 24.17], [-1.65, 4.94, 24.0], [-3.55, 6.9, 23.42], [-3.69, 3.67, 22.35], [-1.64, 1.7, 21.7], [-1.64, 5.51, 21.63], [-3.5, 0.56, 20.65], [-5.56, 5.03, 31.45], [-7.53, 6.83, 30.81], [-7.52, 3.64, 30.02], [-5.57, 1.63, 29.79], [-5.56, 5.85, 28.95], [-7.52, 0.91, 28.16], [-7.52, 5.08, 27.64], [-5.56, 3.09, 27.27], [-5.56, 6.64, 26.17], [-7.52, 1.63, 25.72], [-7.53, 4.26, 25.28], [-5.58, 2.31, 24.23], [-5.59, 5.02, 23.95], [-7.53, 6.96, 23.44], [-7.58, 3.62, 22.29], [-5.46, 1.46, 21.85], [-5.64, 5.62, 21.58], [-7.46, 0.73, 20.71], [-9.48, 5.03, 31.45], [-11.45, 6.83, 30.81], [-11.45, 3.64, 30.02], [-9.49, 1.63, 29.79], [-9.48, 5.85, 28.95], [-11.44, 0.91, 28.16], [-11.44, 5.08, 27.64], [-9.48, 3.09, 27.27], [-9.48, 6.64, 26.17], [-11.45, 1.62, 25.72], [-11.43, 4.25, 25.28], [-9.48, 2.35, 24.29], [-9.48, 5.03, 23.93], [-11.46, 6.95, 23.44], [-11.38, 3.64, 22.31], [-9.5, 1.39, 21.96], [-9.47, 5.59, 21.53], [-11.52, 0.67, 20.7], [-13.41, 5.03, 31.45], [-15.37, 6.83, 30.81], [-15.37, 3.64, 30.02], [-13.41, 1.63, 29.79], [-13.4, 5.85, 28.95], [-15.36, 0.91, 28.16], [-15.37, 5.08, 27.64], [-13.41, 3.09, 27.27], [-13.4, 6.64, 26.17], [-15.36, 1.62, 25.69], [-15.34, 4.23, 25.29], [-13.38, 2.29, 24.21], [-13.38, 5.0, 23.97], [-15.41, 6.89, 23.41], [-15.3, 3.65, 22.38], [-13.49, 1.49, 21.81], [-13.36, 5.61, 21.6], [-15.46, 0.58, 20.64]], "relaxed_positions_A": [[-12.55, 6.24, 6.95], [-10.98, 3.93, 7.94], [-12.55, 2.57, 8.18], [-10.98, 6.07, 8.24], [-10.98, 1.24, 8.52], [-12.55, 5.86, 9.67], [-12.55, 3.07, 10.3], [-10.98, 0.76, 11.37], [-12.55, 6.35, 11.7], [-10.98, 2.87, 11.69], [-10.98, 4.98, 12.0], [-12.55, 2.68, 13.08], [-12.55, 6.85, 13.76], [-10.97, 4.55, 14.83], [-12.54, 3.17, 15.13], [-10.98, 6.64, 15.18], [-10.97, 1.79, 15.41], [-12.54, 6.45, 16.59], [-12.51, 3.66, 17.2], [-10.89, 1.26, 18.12], [-12.49, -0.0, 18.92], [-11.01, 3.34, 18.63], [-10.97, 5.44, 19.08], [-12.72, 3.18, 19.97], [-9.41, 6.24, 6.95], [-7.84, 3.93, 7.94], [-9.41, 2.57, 8.18], [-7.84, 6.07, 8.24], [-7.84, 1.24, 8.52], [-9.41, 5.86, 9.67], [-9.41, 3.07, 10.3], [-7.84, 0.76, 11.37], [-9.41, 6.35, 11.7], [-7.84, 2.87, 11.69], [-7.84, 4.98, 12.0], [-9.41, 2.68, 13.08], [-9.41, 6.85, 13.76], [-7.85, 4.55, 14.82], [-9.41, 3.18, 15.17], [-7.84, 6.64, 15.18], [-7.85, 1.78, 15.41], [-9.41, 6.32, 16.55], [-9.4, 3.63, 17.27], [-7.9, 1.25, 18.11], [-9.4, 6.81, 18.67], [-7.82, 3.33, 18.68], [-7.86, 5.42, 19.14], [-9.44, 3.01, 19.99], [-6.27, 6.24, 6.95], [-4.71, 3.93, 7.94], [-6.28, 2.57, 8.18], [-4.71, 6.07, 8.24], [-4.71, 1.24, 8.52], [-6.27, 5.86, 9.67], [-6.28, 3.07, 10.3], [-4.7, 0.76, 11.37], [-6.27, 6.35, 11.7], [-4.71, 2.87, 11.69], [-4.71, 4.98, 12.0], [-6.27, 2.68, 13.08], [-6.27, 6.85, 13.76], [-4.73, 4.56, 14.83], [-6.28, 3.17, 15.14], [-4.73, 6.65, 15.17], [-4.72, 1.79, 15.43], [-6.28, 6.43, 16.58], [-6.32, 3.66, 17.22], [-4.82, 1.3, 18.23], [-6.35, -0.01, 19.03], [-4.68, 3.44, 18.47], [-4.73, 5.54, 18.94], [-6.08, 3.17, 20.0], [-3.14, 6.24, 6.95], [-1.57, 3.93, 7.94], [-3.14, 2.57, 8.18], [-1.57, 6.07, 8.24], [-1.57, 1.24, 8.52], [-3.14, 5.86, 9.67], [-3.14, 3.07, 10.3], [-1.57, 0.76, 11.37], [-3.14, 6.35, 11.7], [-1.57, 2.87, 11.69], [-1.57, 4.98, 12.0], [-3.14, 2.68, 13.08], [-3.14, 6.85, 13.76], [-1.57, 4.56, 14.78], [-3.14, 3.17, 15.09], [-1.57, 6.66, 15.14], [-1.57, 1.8, 15.44], [-3.15, 6.48, 16.54], [-3.16, 3.72, 17.1], [-1.58, 1.35, 18.24], [-3.19, 6.95, 18.6], [-1.57, 3.54, 18.4], [-1.58, 5.6, 18.92], [-3.07, 3.26, 19.83], [-0.0, 6.24, 6.95], [-14.12, 3.93, 7.94], [-0.0, 2.57, 8.18], [-14.12, 6.07, 8.24], [-14.12, 1.24, 8.52], [-15.68, 5.86, 9.67], [-0.0, 3.07, 10.3], [-14.11, 0.76, 11.37], [-0.0, 6.35, 11.7], [-14.12, 2.87, 11.69], [-14.12, 4.98, 12.0], [0.0, 2.68, 13.08], [0.0, 6.85, 13.76], [-14.09, 4.56, 14.82], [-15.68, 3.17, 15.08], [-14.09, 6.65, 15.17], [-14.1, 1.79, 15.42], [-15.68, 6.48, 16.53], [-15.68, 3.72, 17.09], [-14.04, 1.32, 18.22], [-15.66, 6.95, 18.59], [-14.15, 3.46, 18.46], [-14.11, 5.55, 18.93], [-0.06, 3.29, 19.82], [-1.64, 5.0, 31.47], [-3.6, 6.8, 30.83], [-3.6, 3.6, 30.04], [-1.64, 1.59, 29.81], [-1.63, 5.81, 28.97], [-3.6, 0.87, 28.18], [-3.6, 5.04, 27.66], [-1.64, 3.05, 27.29], [-1.63, 6.6, 26.19], [-3.6, 1.59, 25.71], [-3.62, 4.22, 25.28], [-1.64, 2.24, 24.19], [-1.64, 4.93, 23.99], [-3.54, 6.9, 23.4], [-3.68, 3.64, 22.38], [-1.63, 1.68, 21.71], [-1.63, 5.47, 21.61], [-3.49, 0.57, 20.63], [-5.56, 5.0, 31.47], [-7.52, 6.8, 30.83], [-7.52, 3.6, 30.04], [-5.56, 1.59, 29.81], [-5.56, 5.81, 28.97], [-7.52, 0.87, 28.18], [-7.52, 5.04, 27.66], [-5.56, 3.05, 27.29], [-5.56, 6.6, 26.19], [-7.51, 1.59, 25.74], [-7.52, 4.23, 25.28], [-5.58, 2.28, 24.25], [-5.58, 5.01, 23.96], [-7.51, 6.94, 23.45], [-7.57, 3.57, 22.32], [-5.45, 1.46, 21.86], [-5.66, 5.62, 21.59], [-7.45, 0.75, 20.72], [-9.48, 5.0, 31.47], [-11.44, 6.8, 30.83], [-11.44, 3.6, 30.04], [-9.48, 1.59, 29.81], [-9.48, 5.81, 28.97], [-11.44, 0.87, 28.18], [-11.44, 5.04, 27.66], [-9.48, 3.05, 27.29], [-9.48, 6.6, 26.19], [-11.44, 1.59, 25.74], [-11.43, 4.23, 25.28], [-9.48, 2.3, 24.33], [-9.47, 5.0, 23.96], [-11.45, 6.93, 23.44], [-11.37, 3.58, 22.33], [-9.49, 1.42, 21.97], [-9.48, 5.62, 21.59], [-11.5, 0.7, 20.7], [-13.4, 5.0, 31.47], [-15.36, 6.8, 30.83], [-15.36, 3.6, 30.04], [-13.4, 1.59, 29.81], [-13.4, 5.81, 28.97], [-15.36, 0.87, 28.18], [-15.36, 5.04, 27.66], [-13.4, 3.05, 27.29], [-13.4, 6.6, 26.19], [-15.36, 1.58, 25.71], [-15.35, 4.21, 25.29], [-13.38, 2.27, 24.24], [-13.38, 4.99, 23.97], [-15.4, 6.89, 23.39], [-15.29, 3.61, 22.4], [-13.48, 1.48, 21.83], [-13.31, 5.61, 21.6], [-15.44, 0.58, 20.62]], "largest_force_eV_per_A": 0.023}, "run_times": ["structure search with the learned potential PET-MAD and D3 (192 atoms): 478 s on 16 vCPUs (AMD EPYC).", "r²SCAN+rVV10 relaxation of a slab in our DFT code, 7 runs (72 to 192 atoms): 51 to 639 s each on 16 vCPUs (AMD EPYC, Intel Xeon).", "r²SCAN+rVV10 single point of a slab in our DFT code, 3 runs (192 atoms): 268 to 433 s each on 60 vCPUs (AMD EPYC, Intel Xeon).", "r²SCAN+rVV10 single point of a slab in our DFT code, 4 runs (72 to 120 atoms): 61 to 153 s each on 16 vCPUs (AMD EPYC, Intel Xeon)."]}